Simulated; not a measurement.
{"formula": "Ca2Ge7O16", "space_group": "P-4b2", "property": "point defect", "of": {"defect": "interstitial H"}, "method": {"name": "HSE06 supercell at one k-point, with the atoms relaxed from where r²SCAN left them after a search in PBEsol, and corrected for its size, with r²SCAN's changes of energy in a larger supercell of 200 atoms", "program": "VASP 6.6.1, with our DFT code for the band gap and the permittivities, and pydefect 0.10.1 for the correction", "known_error": "This sort of defect wasn't checked systematically, but donors' levels deeper than 0.1 eV were 0.3 eV from measured ones on average, and anion vacancies' 0.5 eV; those tests had no larger supercell and no relaxation in the hybrid."}, "notes": ["Charges from +1 to −1 were calculated, in a supercell of 100 atoms whose images lie 9.3 Å apart. There, at one mean-value k-point, away from Γ, VASP relaxed 29 defect structures with PBEsol, and then, with r²SCAN, the best at each charge that the defect held. A relaxation stops, often at its first step in the second functional, once it is predicted to gain under 4 meV more in the first or 8 meV in the second, and that gain is counted. One that runs out of steps may have up to 50 meV left. The size correction (after Kumagai and Oba) uses a static permittivity of 9.4 to 9.6 by axis.", "Only its likeliest places were calculated, so a lower one may have been missed. Only the nearest neighbours are listed, so longer bonds may be left out.", "The remaining notes are on the crystal's structure and ground state.", "The gap in r²SCAN is typically 20 to 30% too narrow, by our tests."], "caution": "Some of these results are doubtful; see the notes after them.", "values": {"host_band_gap_eV": 5.1, "stable_charges": null, "transition_levels": [{"charges": "+1/-1", "above_valence_band_eV": null, "below_conduction_band_eV": null}]}, "structure": {"cell": {"a": 11.372, "c": 4.651}, "sites": [["Ca", "4g", 0.1648, 0.6648, 0], ["Ge", "2d", 0, 0.5, 0.5], ["Ge", "4g", 0.3664, 0.8664, 0], ["Ge", "8i", 0.0666, 0.1875, 0.4904], ["O", "8i", 0.001, 0.3833, 0.2519], ["O", "8i", 0.0279, 0.2806, 0.7759], ["O", "8i", 0.0678, 0.8598, 0.3387], ["O", "8i", 0.1698, 0.2343, 0.2311]], "relaxed_in": "r²SCAN", "starting_structure": "a measured one from the Crystallography Open Database"}, "ground_state": {"method": "r²SCAN", "program": "our DFT code", "energy_above_hull_meV_per_atom": 2, "magnetic_order": "none"}, "notes_on_the_results": {"notes": ["VASP then relaxed the perfect cell and four of the defect's structures in HSE06, on the same lattice. The perfect cell's atoms moved by up to 0.02 Å, which gained 0.05 eV, and the defect's structures were given the same moves beforehand. The valence-band top is the perfect cell's highest level, moved by r²SCAN's step from its k-point to the true top. The gap of 5.10 eV is HSE06's by our DFT code on r²SCAN's structure, plus the 0.05 eV by which relaxing widened it at the cell's k-point.", "With r²SCAN, VASP also relaxed the states that are stable or nearly so in a larger supercell, of 200 atoms whose images lie 14.7 Å apart, and corrected them likewise. That changed their energies by −0.02 eV at +1, +0.02 eV at 0 and 0.00 eV at −1. HSE06 wasn't run in that cell, and its energies at those charges are given the same changes.", "As the Fermi level rises through the gap, the defect's charge seems to go from +1 to −1. (+1/−1) isn't settled: at a charge of 0, the study in r²SCAN, with self-interaction taken out, traps its electron, and the hybrid binds it less than that study does, and by under 0.6 eV if at all, starting from a structure from that study. Whatever that state's energy, the charges +1 and −1 cross 4.35 eV above the valence-band top and 0.76 eV below the conduction-band bottom, so the donor level is at least that deep. The charge of −1 may not be stable at all, since the state at a charge of 0 may lie lower.", "Counting from the valence-band top, the study from r²SCAN's energies, in HSE06's gap of 5.05 eV on r²SCAN's structure, has (+1/0) at 4.22 eV; (0/−1) at 4.23 eV. That study's energy at a charge of 0 isn't plain r²SCAN's, whose self-interaction tends to spread a carrier. The trapped electron's energy is taken from its orbital, as calculated in the same structure without that carrier. Not all of that study's levels are settled.", "At a charge of +1, it has 1 O at 0.97 Å. At a charge of −1, it has 1 Ge at 1.56 Å.", "The defect's own relaxation in HSE06 gained 0.04 eV at +1 and 0.01 eV at −1. With self-interaction taken out, the study in r²SCAN traps an electron 0.83 eV from the conduction-band bottom, at a charge of 0. Methods can differ by half an eV or more on such a carrier, even on one structure.", "From H₂ gas at 1000 K and 1 bar, whatever else that would form, H⁺ costs −2.46 eV with the Fermi level at the valence-band top.", "These further numbers aren't settled. A state at a charge of 0 isn't counted, since a carrier is bound less than in r²SCAN with its self-interaction taken out. If it is counted, then by HSE06's own states, at +1, 0 and −1, the metastable (+1/0) lies 0.22 eV below the conduction-band bottom.", "HSE06 often makes so wide a gap too narrow, by a few tenths of an eV or, in the widest, by over 2 eV, so levels may lie further from one edge or both than is given, and one just inside the true gap may be missed."]}, "run_times": {"this_property": ["Our DFT code, r²SCAN single point (50 atoms, 16 k-points): 20 s on 4 vCPUs (AMD EPYC).", "Our DFT code, HSE06 single point with band energies (50 atoms, 8 k-points, bands at 3 k-points): 2.9 min on 16 vCPUs (AMD EPYC).", "Our DFT code, r²SCAN single point with band energies (50 atoms, 32 k-points, bands at 4 k-points): 15 s on 16 vCPUs (AMD EPYC).", "Our DFT code, r²SCAN DFPT Γ-point phonons, permittivity and Born charges with their ground state (50 atoms, 16 k-points, further k-points of its own for the field's response): 3.5 min on 16 vCPUs (AMD EPYC).", "pydefect, finite-size charge corrections, 40 runs: 2 to 8 s each on 4 vCPUs, summing to 2.1 min.", "Its runs, timed or not, include those on the perfect crystal, and the semilocal search for the defect's structures."]}}